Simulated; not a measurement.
{"formula": "KMgBi", "space_group": "P4/nmm", "property": "refractive index and optical absorption", "method": {"name": "r²SCAN with spin–orbit coupling, by independent particles, with the shift that would give HSE06's gap without the coupling, and without excitons, local fields or phonons", "program": "dft", "known_error": "In our tests it missed 15 measured gaps of compounds of Tl, Pb or Bi by 0.4 eV on average, mostly too low, and eight refractive indices were 4% too high."}, "notes": ["Each transition is smeared by 0.1 eV, which limits how well an onset is placed.", "The remaining notes are on the crystal's structure and ground state.", "The ground state's two gaps alone don't show whether spin–orbit coupling has inverted the bands.", "Without spin–orbit coupling, the gap in r²SCAN+rVV10 of a compound of Pb, Bi or Po can be far wider than the real one, as it is in PbTe and Bi₂Te₃.", "With spin–orbit coupling a gap in r²SCAN+rVV10 is usually too narrow, unless the bands are inverted, so it needn't be nearer the real one than the gap without."], "caution": "Some of these results are doubtful; see the notes after them.", "structure": {"origin_choice": 2, "cell": {"a": 4.871, "c": 8.343}, "sites": [["K", "2c", 0.25, 0.25, 0.3505], ["Mg", "2a", 0.75, 0.25, 0], ["Bi", "2c", 0.25, 0.25, 0.7933]], "relaxed_in": "r²SCAN+rVV10", "starting_structure": "a calculated one from the Materials Project"}, "values": {"refractive_index_at_long_wavelengths": 3.08, "electronic_permittivity": 9.5, "refractive_index_at_589_nm": 3.59, "refractive_index_at_589_nm_by_polarisation": {"across c": 3.65, "along c": 3.47}, "birefringence_at_long_wavelengths": 0.176, "birefringence_at_589_nm": 0.177, "abbe_number": null, "onset_of_direct_absorption_at_1_per_μm_eV": 0.69, "onset_above_band_gap_eV": 0.19, "onset_of_direct_absorption_at_10_per_μm_eV": 1.89, "direct_absorption_at_589_nm_per_μm": 14, "efficiency_of_an_ideal_solar_cell_0.5_μm_thick_by_direct_absorption_percent": 13.0}, "measured": ["The measured band gap is about 0.02 eV, at 5.2 K, by scanning tunnelling spectroscopy, on a single crystal, taken here to be of the form with space group P4/nmm (Liu et al., arXiv:2106.10250, 2021).", "A measured gap includes the effects of vibrations and of spin–orbit coupling, which usually narrow it, and an optical one is lower again by the exciton's binding. Where the gap is indirect, a value that isn't said to be direct or indirect may be the lowest direct gap."], "ground_state": {"method": "r²SCAN+rVV10", "program": "dft", "energy_above_hull_meV_per_atom": 0, "magnetic_order": "none"}, "notes_on_the_results": {"notes": ["Every transition is moved up by 0.02 eV, which without the coupling would make the least direct gap 1.05 eV, as in HSE06. The coupling narrows r²SCAN's least direct gap by 0.54 eV, to 0.49 eV, which the shift makes 0.51 eV. It narrows r²SCAN's band gap by 0.54 eV, and the same change turns the 1.05 eV in HSE06 into 0.51 eV.", "Some polarisation reaches 1 per μm at 0.66 eV, and at 0.95 eV all of them do, a spread of 0.29 eV. By axis, it is first reached at 0.66 eV across c and 0.95 eV along c. In between, the strongest absorption falls back to 1.1 per μm, at 0.84 eV.", "Up to 8 eV, the mean ε₂, smoothed, has a peak of 16 at 3.3 eV.", "Light of 589 nm lies above the direct gap, so the index there is the real part of a complex one, which we haven't tested and which can change fast with the wavelength. The mean index rises by 0.1349 from 656 to 486 nm, for an Abbe number of 19.2, which doesn't count, since the crystal absorbs at or near those wavelengths.", "Sunlight (AM1.5G) offers 66.5 mA/cm² above the band gap of 0.51 eV, of which a film 500 nm thick on a mirror, with no reflection at its front, absorbs 57.3. With only the radiative loss of a perfect absorber with that gap, a film's efficiency would be 13.0%.", "Without the coupling, by the same functional and shift, absorption would reach 1 per μm at 1.15 eV, which is 0.10 eV above its band gap of 1.05 eV; the spread between polarisations would be 0.41 eV; at 589 nm the absorption would be 7.1 per μm and the index 3.60; a film's efficiency would be 28.4%."]}, "run_times": {"this_property": ["r²SCAN single point, 2 runs (6 atoms): 6 s (75 k-points) and 6 s (192 k-points) on 4 vCPUs (AMD EPYC).", "r²SCAN single point with band energies, 3 runs (6 atoms, 75 k-points): from 5 s (bands at 12 k-points) to 10 s (bands at 59 k-points) on 4 vCPUs (AMD EPYC), summing to 21 s.", "HSE06 single point (6 atoms, 72 k-points): 12 s on 16 vCPUs (AMD EPYC).", "r²SCAN+SOC single point with band energies (6 atoms, 75 k-points, with a search for the band edges over many further k-points): 7 s on 16 vCPUs (AMD EPYC).", "r²SCAN+SOC ground state and band symmetries (6 atoms, 144 k-points): 20 s on 16 vCPUs (AMD EPYC).", "r²SCAN+SOC single point with independent-particle optics (6 atoms, 144 k-points, 9,216-point k-mesh for the optics, 70 empty bands): 15 min on 16 vCPUs (AMD EPYC).", "r²SCAN single point with independent-particle optics (6 atoms, 144 k-points, 9,216-point k-mesh for the optics, 35 empty bands): 74 s on 16 vCPUs (AMD EPYC).", "r²SCAN single point with independent-particle optics (6 atoms, 96 k-points, 35 empty bands): 62 s on 4 vCPUs (AMD EPYC).", "Together these used 4.7 vCPU-hours."]}}